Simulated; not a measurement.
{"material": "amorphous SiO₂/largely crystalline HfO₂ with an oxide layer of 75% In and 25% Ho", "family": "dipole layers between amorphous silica and largely crystalline hafnia", "design": {"dopant": "Ho", "codopant": "In", "share": 75}, "added_cations_1e14_per_cm2": {"Ho": 1.81, "In": 5.44}, "method": "Learned potentials made this structure. NEP89 quenched the two films, and PET-MAD relaxed them, and then, with every mass set to 25 u, melted the middle of the stack at 5000 K, held it at 3200 K for 4.5 ps, cooled it to 1400 K in 9 ps and then to 100 K, and relaxed it. r²SCAN in our DFT code at 500 eV (PAW, Γ point, dipole correction) then relaxed it for up to 12 steps, towards 0.12 eV/Å. Atoms tagged 0 stayed where the potentials put them, and those tagged 2 moved as one body. The undoped stacks' and crystalline oxides' values were calculated beforehand in our DFT code, with the same PAW files. A threshold shift is the vacuum step of a blank, which is the same stack with a layer of HfO₂, less this stack's. The learned potential is poor for open 4f shells, so it melted Y in place of Ho, and only the DFT relaxation tells the two apart. There Ho is trivalent, with its 4f electrons held in the core, so their levels are left out of the gap.", "check_against_measurements": "This method missed its check: for six elements, differences between mean shifts were 0.32 V off, where 0.25 was allowed and predicting no change gives 0.44. That supports a large change's direction, and not its size. The other quantities are unchecked. No measured shift was compared for Ho. No measured shift was compared for In.", "limits": "There is no silicon channel, gate metal or fixed charge, and the layer was put at the interface by hand. The potentials have no explicit long-range electrostatics. PET-MAD's energies favour large dipoles more than r²SCAN's do, so it probably exaggerates differences between layers. The slab's free faces can set its gap. The melt's height is fixed by an assumed volume for each oxide, which the added thickness mostly repeats.", "note": "This is one small glass. Its step scatters from glass to glass by 0.6 to 1.2 V, depending on the layer, so only the mean of many is a prediction. A state's shares are as our DFT code divides it among the atoms, and another division would give other shares.", "caution": "Some of these results are doubtful; see the notes after them.", "zero_of_the_shifts": "The blank only adds HfO₂ to HfO₂, which should shift nothing, yet its vacuum step lies 0.26 ± 0.05 V from that of the stack with no layer, for an unknown cause. So the zero of these shifts is unsure by about that much, and those from the blank were mostly more negative than the measured ones. This layer's mean shift is negative from the blank and positive from the stack with no layer, so the calculation doesn't show which way it moves a threshold.", "threshold_shift_of_all_cells_V": {"mean": -0.193, "standard_error": 0.067, "cells": 126, "mean_from_the_stack_with_no_layer": 0.059}, "r2SCAN": {"vacuum_step_hafnia_less_silica_eV": -0.786, "slab_gap_eV": 3.198, "highest_filled_state_shares": {"O": 0.94, "Si": 0.0, "Hf": 0.05, "In": 0.01, "Ho": 0.0}, "lowest_empty_state_shares": {"O": 0.5, "Si": 0.01, "Hf": 0.13, "In": 0.36, "Ho": 0.0}, "threshold_shift_V": -1.12, "largest_force_left_eV_per_angstrom": 0.084, "dopants": {"Ho": {"effective_coordination_number": 4.36, "oxygen_bond_angstrom": 2.203, "share_of_its_oxygens_on_Si": 0.56, "share_of_its_oxygens_on_Hf": 0.56}, "In": {"effective_coordination_number": 4.65, "oxygen_bond_angstrom": 2.116, "share_of_its_oxygens_on_Si": 0.3, "share_of_its_oxygens_on_Hf": 0.81}}, "Si_O_Si_bridges": 41, "oxygens_on_one_Si": 14, "O_O_bonds": 0}, "structure_from_the_learned_potentials": {"cell_angstrom": [10.5, 10.5, 29.0], "elements": "O O O O O Si O Si O O O O Si O Si O Si O Si O O O O Si O Si Si Si O Si O O O Si O Si Si O Si Si O O Si O O Si O Si O O O O O O O Si Si O O O O Si O O O O O O Si O O Si O Hf O O O O Hf Hf O O Hf O O Hf O O Hf O Hf O O O O O Hf O Hf O O O O O O O Hf O O O Hf Hf Hf O O Hf O Hf Hf O O O Hf Hf Hf O O O O O O Hf Hf Hf O O Hf O O O O O O Hf O In O O In Ho O O In O O In In Ho O O O In O O", "tags": "00010111010101100110000000010110111000000010110111001100010111111011110112222121121122112121222212112222122121122112121222111122211211121111121211111111111111111111", "positions_angstrom": [[1.98, 3.914, 8.067], [7.871, 2.614, 8.185], [5.545, 5.747, 6.689], [3.859, 9.013, 13.022], [4.013, 0.08, 6.108], [1.174, 1.714, 12.049], [3.339, 5.178, 10.303], [0.804, 5.679, 11.743], [9.98, 6.447, 5.307], [9.408, 8.582, 12.811], [4.756, 4.007, 8.456], [4.452, 3.137, 13.751], [0.583, 4.335, 8.796], [5.538, 9.43, 10.922], [2.474, 9.446, 16.136], [0.914, 9.46, 9.046], [7.845, 2.907, 6.57], [8.32, 3.047, 10.861], [1.938, 0.088, 9.603], [8.814, 4.104, 6.048], [8.344, 1.584, 5.734], [6.611, 7.559, 8.366], [1.002, 4.284, 5.653], [5.262, 9.753, 6.725], [1.362, 9.98, 6.532], [8.335, 0.04, 6.256], [10.143, 5.045, 6.147], [8.72, 2.489, 12.364], [5.351, 8.254, 6.101], [7.201, 6.381, 9.571], [1.063, 0.998, 10.593], [2.798, 0.661, 8.36], [9.821, 6.157, 12.193], [5.082, 9.938, 12.416], [1.544, 4.986, 12.953], [9.176, 7.733, 5.945], [5.084, 4.227, 6.887], [10.095, 8.07, 7.242], [2.203, 3.553, 6.479], [0.196, 9.522, 7.598], [6.27, 3.27, 6.319], [4.989, 9.603, 8.312], [4.204, 2.501, 12.294], [9.394, 0.018, 7.512], [8.427, 0.911, 12.39], [4.763, 4.462, 9.988], [2.123, 1.965, 6.174], [3.4, 6.661, 10.926], [4.772, 0.996, 12.387], [5.901, 5.605, 10.141], [6.756, 10.362, 6.596], [8.835, 9.25, 5.328], [3.881, 7.642, 9.727], [1.157, 0.539, 13.209], [10.26, 2.956, 8.969], [2.582, 0.539, 6.761], [6.294, 7.138, 6.818], [3.123, 9.908, 10.459], [7.734, 7.048, 6.138], [4.4, 6.64, 12.158], [8.165, 5.068, 9.168], [8.596, 7.245, 12.292], [7.895, 7.235, 10.784], [1.826, 7.046, 11.432], [2.593, 2.478, 12.017], [10.331, 5.324, 7.75], [4.927, 3.244, 11.039], [0.677, 4.992, 10.275], [8.643, 3.444, 9.346], [8.04, 3.281, 13.569], [3.7, 4.014, 6.07], [4.455, 9.154, 9.76], [2.212, 2.638, 15.105], [1.903, 7.354, 22.165], [5.401, 0.671, 23.693], [0.153, 0.985, 21.867], [5.4, 3.478, 23.631], [3.385, 1.877, 17.834], [8.904, 2.104, 22.16], [5.29, 7.434, 13.746], [7.369, 7.313, 18.006], [1.901, 0.672, 23.688], [1.596, 1.056, 18.464], [8.638, 4.772, 19.437], [5.404, 8.732, 23.639], [5.404, 7.355, 22.17], [2.606, 8.503, 17.433], [7.416, 10.18, 18.126], [3.654, 10.02, 23.265], [1.828, 2.538, 19.946], [0.154, 10.022, 23.263], [7.838, 9.159, 15.654], [3.652, 0.986, 21.873], [8.903, 5.919, 23.69], [5.398, 5.918, 23.693], [7.157, 8.763, 21.688], [3.706, 8.424, 19.404], [0.152, 6.238, 21.871], [1.854, 6.514, 17.805], [4.409, 5.944, 14.708], [1.901, 5.918, 23.686], [3.652, 6.238, 21.87], [1.899, 3.479, 23.626], [7.152, 6.239, 21.878], [5.552, 7.856, 15.794], [3.646, 3.508, 21.676], [0.15, 4.768, 23.255], [5.439, 7.631, 20.142], [0.152, 8.759, 21.685], [8.954, 7.871, 19.99], [10.381, 3.551, 19.547], [3.649, 4.768, 23.257], [5.401, 2.104, 22.164], [8.827, 2.265, 20.019], [9.112, 1.139, 15.486], [7.154, 10.021, 23.269], [5.549, 2.172, 20.081], [1.901, 2.103, 22.157], [7.019, 8.658, 19.412], [1.906, 8.73, 23.634], [8.901, 3.48, 23.629], [0.148, 3.509, 21.672], [3.968, 1.877, 15.91], [4.834, 5.591, 16.806], [0.358, 8.861, 19.622], [0.158, 7.748, 17.98], [7.151, 3.512, 21.678], [7.153, 0.989, 21.879], [8.904, 8.731, 23.642], [1.886, 7.457, 19.98], [3.91, 10.19, 15.845], [7.151, 4.769, 23.262], [7.046, 3.412, 19.408], [6.002, 9.757, 16.528], [7.564, 2.751, 17.594], [8.907, 0.672, 23.69], [9.168, 6.369, 18.309], [5.142, 9.358, 18.345], [0.601, 5.244, 18.751], [5.401, 4.478, 18.701], [0.136, 2.431, 17.876], [3.661, 8.762, 21.683], [2.189, 10.01, 19.595], [8.904, 7.358, 22.17], [2.608, 5.378, 16.402], [3.88, 3.229, 19.45], [9.347, 6.008, 16.424], [1.535, 0.272, 16.501], [0.518, 1.572, 15.076], [1.555, 8.89, 12.907], [10.411, 2.655, 12.431], [10.281, 0.03, 18.766], [8.844, 1.106, 17.669], [5.929, 1.174, 15.779], [6.689, 5.313, 16.092], [8.281, 10.11, 13.894], [7.76, 7.058, 15.694], [6.965, 3.231, 15.471], [6.24, 9.452, 13.437], [1.786, 8.639, 14.935], [7.379, 6.934, 13.407], [2.887, 4.564, 14.411], [3.781, 6.567, 18.398], [4.756, 3.634, 16.26]]}, "structure_after_r2SCAN": {"cell_angstrom": [10.5, 10.5, 29.0], "elements": "O O O O O Si O Si O O O O Si O Si O Si O Si O O O O Si O Si Si Si O Si O O O Si O Si Si O Si Si O O Si O O Si O Si O O O O O O O Si Si O O O O Si O O O O O O Si O O Si O Hf O O O O Hf Hf O O Hf O O Hf O O Hf O Hf O O O O O Hf O Hf O O O O O O O Hf O O O Hf Hf Hf O O Hf O Hf Hf O O O Hf Hf Hf O O O O O O Hf Hf Hf O O Hf O O O O O O Hf O In O O In Ho O O In O O In In Ho O O O In O O", "tags": "00010111010101100110000000010110111000000010110111001100010111111011110112222121121122112121222212112222122121122112121222111122211211121111121211111111111111111111", "positions_angstrom": [[1.98, 3.914, 8.067], [7.871, 2.614, 8.185], [5.545, 5.747, 6.689], [4.031, 9.063, 12.949], [4.013, 0.08, 6.108], [1.296, 1.763, 11.99], [3.388, 5.165, 10.294], [0.884, 5.708, 11.704], [9.98, 6.447, 5.307], [9.582, 8.642, 12.604], [4.756, 4.007, 8.456], [4.601, 3.077, 13.652], [0.583, 4.335, 8.796], [5.617, 9.368, 10.845], [2.758, 9.489, 15.908], [0.914, 9.46, 9.046], [7.845, 2.907, 6.57], [8.355, 3.161, 10.835], [1.961, 0.062, 9.594], [8.814, 4.104, 6.048], [8.344, 1.584, 5.734], [6.611, 7.559, 8.366], [1.002, 4.284, 5.653], [5.262, 9.753, 6.725], [1.362, 9.98, 6.532], [8.335, 0.04, 6.256], [10.143, 5.045, 6.147], [8.882, 2.577, 12.274], [5.351, 8.254, 6.101], [7.252, 6.401, 9.517], [1.116, 0.993, 10.57], [2.798, 0.661, 8.36], [9.902, 6.157, 12.15], [5.251, 9.961, 12.334], [1.674, 5.018, 12.882], [9.176, 7.733, 5.945], [5.084, 4.227, 6.887], [10.095, 8.07, 7.242], [2.203, 3.553, 6.479], [0.196, 9.522, 7.598], [6.27, 3.27, 6.319], [4.989, 9.603, 8.312], [4.336, 2.494, 12.182], [9.394, 0.018, 7.512], [8.578, 1.002, 12.255], [4.831, 4.503, 9.968], [2.123, 1.965, 6.174], [3.422, 6.665, 10.87], [4.917, 1.001, 12.202], [5.952, 5.656, 10.125], [6.756, 10.362, 6.596], [8.835, 9.25, 5.328], [3.894, 7.614, 9.64], [1.302, 0.617, 13.168], [10.26, 2.956, 8.969], [2.582, 0.539, 6.761], [6.294, 7.138, 6.818], [3.133, 9.85, 10.456], [7.734, 7.048, 6.138], [4.413, 6.693, 12.097], [8.162, 5.079, 9.067], [8.749, 7.306, 12.143], [8.034, 7.269, 10.651], [1.865, 7.084, 11.359], [2.733, 2.491, 11.887], [10.331, 5.324, 7.75], [5.077, 3.284, 10.984], [0.725, 5.012, 10.246], [8.649, 3.475, 9.308], [8.275, 3.384, 13.494], [3.7, 4.014, 6.07], [4.478, 9.114, 9.74], [2.446, 2.722, 14.997], [2.274, 7.394, 21.887], [5.771, 0.711, 23.414], [0.523, 1.025, 21.588], [5.77, 3.518, 23.352], [3.727, 1.884, 17.592], [9.274, 2.144, 21.882], [5.472, 7.456, 13.612], [7.723, 7.342, 17.744], [2.271, 0.712, 23.41], [1.949, 1.086, 18.236], [9.008, 4.826, 19.189], [5.775, 8.771, 23.361], [5.774, 7.395, 21.891], [2.962, 8.552, 17.199], [7.734, 10.202, 17.862], [4.024, 10.06, 22.986], [2.173, 2.588, 19.677], [0.525, 10.062, 22.984], [8.106, 9.138, 15.43], [4.023, 1.026, 21.594], [9.274, 5.959, 23.412], [5.768, 5.958, 23.414], [7.527, 8.803, 21.409], [4.066, 8.477, 19.152], [0.523, 6.278, 21.592], [2.204, 6.582, 17.579], [4.755, 5.856, 14.502], [2.272, 5.958, 23.408], [4.023, 6.278, 21.592], [2.27, 3.518, 23.347], [7.522, 6.279, 21.599], [5.767, 7.855, 15.621], [4.016, 3.548, 21.397], [0.52, 4.807, 22.977], [5.803, 7.669, 19.868], [0.523, 8.798, 21.406], [9.316, 7.897, 19.718], [10.74, 3.602, 19.271], [4.019, 4.808, 22.978], [5.772, 2.144, 21.885], [9.188, 2.307, 19.741], [9.334, 1.193, 15.337], [7.524, 10.061, 22.99], [5.916, 2.207, 19.806], [2.272, 2.143, 21.878], [7.376, 8.684, 19.142], [2.276, 8.769, 23.356], [9.272, 3.52, 23.351], [0.518, 3.549, 21.394], [4.278, 1.935, 15.638], [5.175, 5.628, 16.604], [0.702, 8.897, 19.358], [0.503, 7.8, 17.704], [7.521, 3.552, 21.399], [7.523, 1.029, 21.601], [9.275, 8.77, 23.364], [2.236, 7.494, 19.71], [4.177, 10.247, 15.583], [7.521, 4.809, 22.983], [7.392, 3.51, 19.193], [6.291, 9.789, 16.271], [7.906, 2.807, 17.412], [9.278, 0.712, 23.412], [9.529, 6.409, 18.027], [5.48, 9.412, 18.096], [0.937, 5.286, 18.474], [5.759, 4.563, 18.495], [0.485, 2.468, 17.574], [4.032, 8.802, 21.404], [2.533, 10.046, 19.347], [9.274, 7.398, 21.892], [2.94, 5.419, 16.207], [4.249, 3.251, 19.159], [9.698, 6.026, 16.148], [1.807, 0.285, 16.308], [0.734, 1.723, 15.084], [1.764, 9.002, 12.764], [10.56, 2.748, 12.289], [10.616, 0.096, 18.589], [9.147, 1.149, 17.534], [6.232, 1.207, 15.544], [7.026, 5.339, 15.905], [8.525, 10.187, 13.735], [8.077, 7.049, 15.436], [7.272, 3.246, 15.367], [6.437, 9.526, 13.333], [2.025, 8.646, 14.755], [7.534, 6.996, 13.237], [3.106, 4.617, 14.256], [4.13, 6.613, 18.166], [5.1, 3.646, 16.11]]}, "notes_on_the_results": {"known_limit": "Where our DFT code holds a lanthanide's 4f shell in the core, it uses pslibrary's PAW files with an added f projector. That projector was set by agreement with VASP, so a repeat in VASP isn't wholly independent. "}, "run_times": ["melt and quench of 2 cells with the learned potential PET-MAD, 64 runs (164 atoms): 1,989 to 6,169 s each on 4 vCPUs (AMD EPYC, Intel Xeon).", "r²SCAN relaxation in our DFT code, 128 runs (164 atoms): 141 to 1,187 s each on 16 vCPUs (AMD EPYC, Intel Xeon).", "HSE06 single point in our DFT code, 4 runs (164 atoms): 423 to 1,317 s each on 16 vCPUs (AMD EPYC, Intel Xeon)."]}